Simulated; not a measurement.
{"step": "Al–O + H₂ → Al–H + H–O", "site": "one of the stack's own Al–O bonds", "place": "1.1 Å into the amorphous Al₂O₃ from interface 1, orthorhombic HfO₂(100) under amorphous Al₂O₃", "stack": "orthorhombic HfO₂(100) on amorphous Al₂O₃", "model": "The clean cell has 285 atoms and is 11.3 × 11.3 Å in the plane. It repeats 13 Å of orthorhombic HfO₂ and 11 Å of amorphous Al₂O₃, with no vacuum. The periodic stack has 13 Å of orthorhombic HfO₂(100), at its own lattice, and 11 Å of amorphous Al₂O₃, with two abrupt interfaces and no hydrogen. The crystal's longest axis is normal to the interfaces, so it is polarised along them, and not across them. The glass was melted and quenched between the crystal's faces, with springs to keep the crystal whole, on the learned potential NEP89, and then annealed on the learned potential PET-MAD, while a restraint kept the layers from polarising along the normal. This one was chosen from 8 that r²SCAN relaxed, by their energies, gaps, built-in fields and odd coordinations. r²SCAN aged it by keeping whichever of 280 local disturbances lowered it, and relaxed its atoms and its period. It is one model of many possible local structures.", "method": "Plane-wave PAW DFT in our DFT code, with waves that fade out about a cutoff of 510 eV and end at 561, the one k-point (¼, ¼, ¼) and 0.01 eV of Gaussian smearing. A model of springs sketched routes for this step, with its possible partners and the sides from which they meet. A learned potential followed those, and proposed 3 routes. The meta-GGA r²SCAN took a single point at each one's top, and relaxed the ends of each, with all atoms free in a fixed lattice. It ran a climbing-image nudged elastic band of five inner images on 3 of them, and the one with about the lowest top is given, with a preference for the named bonds and for low ends. The screened hybrid HSE06 then relaxed that route's ends and band again. The values in the double range-separated hybrid HISS are single points on HSE06's structures. The values in r²SCAN+rVV10 and the GGA RPBE are single points on r²SCAN's structures. The periodic images of each stage's fitted dipole are removed by this study's own model of layered dielectrics. Every functional's start, top and end were solved with a search for lower electronic states. This is one step at one site of one model, and another mechanism can be lower. The energies have no vibrations, tunnelling or temperature.", "known_errors": "Against 10 measured activation energies of H₂'s reaction with dangling bonds and of the H's loss, with zero-point terms, HSE06 was 0.35 eV off on average (16% of their size). That missed our marks, but beat predicting no change between like cases. The others' mean misses were: HISS 0.36 eV (17%), r²SCAN 0.39 eV (18%). At the Si and Ge of a channel, its barriers counted from H₂ in the gas were on average 0.33 eV too low (21%), and its energies to free an H atom 0.48 eV too high (18%). Some of the measured barriers count from H₂ dissolved in the oxide, which could move that first error by 0.1 eV (6%) either way. Those are all in Si, SiGe, SiC or SiO₂, and no other material's, passivant's or step's energy was checked. In 162 cases drawn at random, a wider search from another seed found a top over 0.1 eV lower in r²SCAN for 11, by up to 1.05 eV (65% of its barrier). In 124 cases, VASP's r²SCAN barrier on the same structures differed by 0.01 eV on average (0.9%).", "notes": ["In HSE06 the program warned that an end may lie above its minimum, which would make the barrier from it too low.", "In HSE06 and r²SCAN an atom over 5 Å away moves by over 0.4 Å between the ends, so the energies may include a change in the stack itself.", "An H lies between its bonds at only one of HSE06's and r²SCAN's tops. So r²SCAN's zero-point terms may not suit the hybrids' barriers, and neither the hybrids' rates nor an isotope ratio is given."], "conventions": "The reaction energy is the end's less the start's. Each is this route's own local minimum, with the reactants or the products side by side, and their lowest form can lie well under it. Atoms keep their numbers in the clean stack, but for added ones and the site's own H, which follow those, and z runs across the layers. Each near atom is given in one periodic image, so a bond may cross the cell's edge. An IAO charge is an atom's charge in our DFT code's intrinsic atomic orbitals.", "bonds_in_HSE06": {"broken": ["O149–Al180", "Al188–O223", "H286–H287"], "formed": ["O131–Al165", "O149–Al157", "Al172–O274", "Al188–H286", "O223–H287"]}, "barrier_eV": {"HSE06": 0.62, "HISS": 0.66, "r²SCAN": 0.66, "r²SCAN+rVV10": 0.67, "RPBE": 0.54}, "reverse_barrier_eV": {"HSE06": 0.5, "HISS": 0.47, "r²SCAN": 0.43, "r²SCAN+rVV10": 0.44, "RPBE": 0.41}, "reaction_energy_eV": {"HSE06": 0.12, "HISS": 0.2, "r²SCAN": 0.23, "r²SCAN+rVV10": 0.23, "RPBE": 0.12}, "eV over the neutral site alone and H₂ in the gas": {"start": {"HSE06": 2.01, "HISS": 2.0, "r²SCAN": 1.96, "r²SCAN+rVV10": 1.83, "RPBE": 2.36}, "top": {"HSE06": 2.64, "HISS": 2.66, "r²SCAN": 2.62, "r²SCAN+rVV10": 2.51, "RPBE": 2.89}, "end": {"HSE06": 2.13, "HISS": 2.19, "r²SCAN": 2.19, "r²SCAN+rVV10": 2.07, "RPBE": 2.48}}, "agreement_of_the_functionals": {"spread_of_the_barrier": "0.13 eV, or 21% of HSE06's barrier", "all_give_the_reaction_energy_one_sign": true}, "paths": {"HSE06": {"distance_along_it_angstrom": [0.0, 0.51, 1.68, 3.26, 4.15, 5.14, 6.1], "uncorrected_energy_eV": [0.0, 0.01, 0.13, 0.62, 0.58, 0.56, 0.12], "lengths_angstrom": {"O131–Al165": [2.84, 2.84, 2.79, 2.66, 2.21, 2.05, 2.08], "O149–Al157": [2.81, 2.81, 2.77, 2.67, 2.39, 2.15, 2.23], "O149–Al180": [2.12, 2.11, 2.19, 2.38, 2.68, 2.82, 2.79], "Al172–O274": [3.14, 3.13, 3.05, 2.9, 2.63, 2.02, 2.04], "Al188–O223": [1.99, 1.97, 2.16, 2.84, 2.96, 3.07, 3.0], "Al188–H286": [2.81, 2.88, 3.0, 2.03, 1.8, 1.74, 1.76], "O223–H287": [2.41, 2.35, 1.68, 1.25, 1.04, 0.98, 0.99], "H286–H287": [0.75, 0.74, 0.75, 0.89, 1.07, 1.34, 2.1]}}, "r²SCAN": {"distance_along_it_angstrom": [0.0, 0.91, 2.04, 3.29, 4.22, 5.19, 6.23], "uncorrected_energy_eV": [0.0, 0.01, 0.24, 0.61, 0.64, 0.67, 0.24], "lengths_angstrom": {"O131–Al165": [2.84, 2.84, 2.73, 2.61, 2.18, 2.04, 2.06], "O149–Al157": [2.81, 2.81, 2.73, 2.65, 2.36, 2.13, 2.18], "O149–Al180": [2.12, 2.12, 2.28, 2.45, 2.7, 2.83, 2.81], "Al172–O274": [3.14, 3.14, 3.02, 2.91, 2.66, 2.04, 2.05], "Al188–O223": [1.99, 1.98, 2.31, 2.86, 2.95, 3.07, 3.01], "Al188–H286": [2.82, 3.2, 2.89, 2.13, 1.81, 1.74, 1.75], "O223–H287": [2.41, 2.02, 1.67, 1.44, 1.08, 0.99, 1.0], "H286–H287": [0.74, 0.74, 0.75, 0.8, 1.03, 1.26, 2.11]}}}, "hydrogen's_vibrations_in_r²SCAN": {"moving_atoms_with_all_others_held": ["H286", "H287"], "harmonic_modes_per_cm": {"start": [290, 544, 735, 1058, 1184, 4286], "top": ["382i", 973, 1329, 1432, 1657, 3043], "end": [924, 940, 1309, 1384, 1588, 2940], "H₂ in the gas": [4437]}, "zero_point_energy_to_add_eV": {"barrier": {"H": 0.021, "D": 0.015}, "top_over_H₂_in_the_gas": {"H": 0.25, "D": 0.18}, "reverse_barrier": {"H": -0.04, "D": -0.028}, "reaction_energy": {"H": 0.061, "D": 0.043}}}, "rates": {"about": "Estimates as (kT/h) exp(−barrier/kT), with any zero-point term above, and with no entropy or tunnelling. They are for atoms that already lie as at that end, so the supply of a reactant isn't in them. A barrier under 0.15 eV has none, nor has a path with no top between its ends, or an end that is held or that lies over a dip. The isotope ratio is from the harmonic partition functions of the modes above. An error of 0.1 eV is a factor of 18 at 125 °C, and of 6 at 400 °C.", "forward at 125 °C": {"log10_per_second": {"r²SCAN": 4.3, "r²SCAN+rVV10": 4.2, "RPBE": 5.8}, "spread_in_decades": 1.6}, "forward at 400 °C": {"log10_per_second": {"r²SCAN": 8.0, "r²SCAN+rVV10": 8.0, "RPBE": 8.9}, "spread_in_decades": 0.9}, "reverse at 125 °C": {"log10_per_second": {"r²SCAN": 8.0, "r²SCAN+rVV10": 7.9, "RPBE": 8.2}, "spread_in_decades": 0.3}, "reverse at 400 °C": {"log10_per_second": {"r²SCAN": 10.2, "r²SCAN+rVV10": 10.2, "RPBE": 10.4}, "spread_in_decades": 0.2}}, "electrons_in_HSE06": {"gap of orthorhombic HfO₂, eV": 6.03, "start": {"iao_charges": {"H286": 0.02, "H287": 0.06, "Al188": 1.22, "O223": -0.9}, "localised orbitals over the valence edge of orthorhombic HfO₂": [{"eV": 0.33, "spin": "both", "filling": 1.0, "largest_shares": {"O223": 0.24, "O146": 0.14, "O235": 0.1, "O122": 0.05}}]}, "top": {"iao_charges": {"H286": -0.18, "H287": 0.22, "Al188": 1.22, "O223": -0.87}, "localised orbitals over the valence edge of orthorhombic HfO₂": [{"eV": 0.44, "spin": "both", "filling": 1.0, "largest_shares": {"O223": 0.26, "H286": 0.21, "O122": 0.08, "O143": 0.07}}]}, "end": {"iao_charges": {"H286": -0.28, "H287": 0.37, "Al188": 1.12, "O223": -0.79}, "localised orbitals over the valence edge of orthorhombic HfO₂": [{"eV": 0.69, "spin": "both", "filling": 1.0, "largest_shares": {"H286": 0.39, "O223": 0.13, "O143": 0.09}}]}}, "ends_in_HSE06": {"start": [{"atom": "H286", "bonds_angstrom": {"H287": 0.745, "Hf50": 2.162}, "bond_angles_degrees": [83.0]}, {"atom": "H287", "bonds_angstrom": {"H286": 0.745}}, {"atom": "Al188", "bonds_angstrom": {"O143": 1.829, "O146": 1.839, "O265": 1.887, "O219": 1.986, "O223": 1.992, "O139": 1.998}}, {"atom": "O223", "bonds_angstrom": {"Al172": 1.75, "Al196": 1.787, "Al188": 1.992}, "bond_angles_degrees": [97.6, 123.4, 138.9]}], "end": [{"atom": "H286", "bonds_angstrom": {"Al188": 1.757, "Hf50": 1.96}, "bond_angles_degrees": [108.3]}, {"atom": "H287", "bonds_angstrom": {"O223": 0.993}}, {"atom": "Al188", "bonds_angstrom": {"H286": 1.757, "O143": 1.82, "O146": 1.888, "O265": 1.907, "O139": 1.96, "O219": 1.986}}, {"atom": "O223", "bonds_angstrom": {"H287": 0.993, "Al172": 1.812, "Al196": 1.841}, "bond_angles_degrees": [102.4, 104.9, 145.7]}]}, "near_atoms_in_HSE06_angstrom": {"start": {"H287": [-1.14, -0.41, -1.02], "H286": [-0.58, -0.37, -0.54], "O223": [0.15, 0.16, 0.92], "Al172": [-1.33, 1.09, 0.92], "Al188": [1.86, 0.83, 0.16], "Al196": [0.76, -1.41, 1.53], "Hf50": [0.52, -1.3, -2.15], "O140": [1.07, -2.4, -0.09], "O261": [-1.82, 1.73, -0.77], "O143": [1.99, -0.36, -1.22], "O146": [1.43, 2.18, 1.33], "O235": [-1.11, -2.43, -1.45], "O219": [2.54, -0.54, 1.42], "O139": [1.24, 2.21, -1.15], "O122": [-0.41, 0.29, -2.89], "O236": [-0.74, -2.46, 1.62], "O274": [-3.2, -0.67, -0.89], "Al167": [-0.57, -3.37, -0.03], "O228": [-2.63, 0.28, 1.79], "O217": [-1.5, 2.78, 1.49], "Al170": [0.96, 3.62, 0.23], "O241": [0.97, -1.18, 3.34], "O265": [3.55, 1.33, -0.53], "Al175": [1.99, 2.32, 3.01], "Hf41": [-2.94, -2.23, -2.35], "Al197": [-0.49, 3.69, 2.65], "Al165": [-3.6, -3.6, 0.4], "Al180": [5.36, 1.46, -0.07], "O149": [4.95, 3.41, -0.79], "Al157": [-5.07, 5.32, 0.87], "O131": [-5.44, -5.42, -0.76]}, "top, those over 0.1 Å from the start": {"H287": [0.0, 0.0, 0.0], "H286": [0.27, 0.27, -0.8], "O223": [-0.36, -0.1, 1.19], "Al172": [-1.62, 1.05, 0.96], "Al188": [2.04, 0.85, 0.0], "Al196": [0.68, -1.47, 1.61], "Hf50": [0.64, -1.23, -2.08], "O143": [2.3, -0.47, -1.23], "O146": [1.32, 2.01, 1.22], "O235": [-1.05, -2.19, -1.32], "O219": [2.44, -0.49, 1.37], "O139": [1.34, 2.21, -1.26], "O236": [-0.72, -2.67, 1.72], "O228": [-2.94, 0.33, 1.85], "O217": [-1.63, 2.75, 1.51], "O265": [3.66, 1.44, -0.57], "Al175": [1.92, 2.24, 2.92], "Hf41": [-2.88, -2.16, -2.29], "O149": [4.95, 3.6, -0.78], "O131": [-5.35, -5.33, -0.75]}, "end, those over 0.1 Å from the start": {"H287": [0.18, 0.87, 1.43], "H286": [0.48, 0.11, -0.5], "O223": [-0.44, 0.09, 1.42], "Al172": [-1.93, 0.8, 0.66], "Al188": [2.04, 0.81, -0.1], "Al196": [0.64, -1.39, 1.56], "Hf50": [0.73, -1.14, -1.99], "O140": [1.12, -2.4, 0.03], "O261": [-1.88, 1.81, -0.92], "O143": [2.52, -0.54, -1.22], "O146": [1.31, 1.94, 1.22], "O235": [-0.98, -2.15, -1.32], "O219": [2.42, -0.48, 1.36], "O139": [1.39, 2.23, -1.29], "O236": [-0.78, -2.55, 1.66], "O274": [-2.94, -0.45, -0.6], "O228": [-3.06, 0.19, 1.87], "O217": [-1.7, 2.59, 1.41], "Al170": [0.96, 3.51, 0.2], "O265": [3.73, 1.53, -0.62], "Al175": [1.9, 2.21, 2.94], "Hf41": [-2.8, -2.16, -2.26], "Al197": [-0.67, 3.47, 2.57], "Al165": [-3.77, -3.81, 0.29], "Al180": [5.45, 1.27, 0.04], "O149": [5.02, 3.93, -0.67], "Al157": [-5.2, 5.25, 0.79], "O131": [-5.03, -5.11, -0.75]}}, "other_routes_in_r²SCAN": ["Its top lies 0.03 eV under the given one's, and in it H286–H287 doesn't change as named.", "Its top lies 0.21 eV over the given one's."], "run_times": ["r²SCAN relaxation in our DFT code (285 atoms): 126 s on 16 vCPUs (AMD EPYC).", "r²SCAN single point with a search for lower states in our DFT code, 4 runs (285 to 287 atoms): 285 to 1,911 s each on 16 vCPUs (AMD EPYC, Intel Xeon).", "sketches of the reaction's routes from a model of springs: 4 s on 2 vCPUs (AMD EPYC).", "searches for saddles and their ends with a learned potential, and not DFT (287 atoms): 57 s on one shared H100.", "r²SCAN single point in our DFT code, 3 runs (287 atoms): 113 to 140 s each on 16 vCPUs (AMD EPYC 9755, Intel Xeon).", "r²SCAN relaxation of a reaction's end in our DFT code, 6 runs (287 atoms): 242 to 561 s each on 16 vCPUs (AMD EPYC, Intel Xeon).", "r²SCAN elastic band in our DFT code, 3 runs (287 atoms): 789 to 1,746 s each on 32 vCPUs (AMD EPYC).", "HSE06 relaxation in our DFT code (285 atoms): 463 s on 32 vCPUs (AMD EPYC).", "HSE06 single point with a search for lower states in our DFT code (285 atoms): 61 s on one H200.", "HSE06 relaxation of a reaction's end in our DFT code, 2 runs (287 atoms): 16 to 20 s each on one H100.", "HSE06 elastic band in our DFT code (287 atoms): 186 s on one H100.", "HSE06 single point with a search for lower states in our DFT code, 3 runs (287 atoms): 59 to 60 s each on one H100.", "HISS single point with a search for lower states in our DFT code, 3 runs (287 atoms): 76 to 77 s each on one H100.", "HISS single point with a search for lower states in our DFT code (285 atoms): 80 s on one H200.", "RPBE single point with a search for lower states in our DFT code, 4 runs (285 to 287 atoms): 172 to 260 s each on 16 vCPUs (AMD EPYC, Intel Xeon).", "r²SCAN+rVV10 single point with a search for lower states in our DFT code, 4 runs (285 to 287 atoms): 216 to 609 s each on 16 vCPUs (AMD EPYC, Intel Xeon).", "r²SCAN displacements of hydrogen in our DFT code, 3 runs (287 atoms): 967 to 1,296 s each on 16 vCPUs (Intel Xeon)."]}